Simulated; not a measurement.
{"formula": "CaHfWO6", "space_group": "P-31c", "property": "Bader charges", "method": {"name": "r²SCAN, with Bader's analysis of the density", "program": "our DFT code", "known_error": "In our tests on over 100 crystals, our DFT code's and VASP's mean charges of an element differed by 0.01 e in the median, and by about 0.3 e at most, in perchlorates, where our DFT code's match a calculation with all the electrons."}, "notes": ["A Bader charge is not an oxidation state: in a salt it's usually smaller, and in an alloy it also counts how the atoms share the space.", "Our own script averages the atoms' charges, and gives any maximum of the density on a bond between two like atoms of a non-metal or metalloid to those atoms.", "The values leave out spin–orbit coupling.", "The remaining notes are on the crystal's structure and ground state.", "In a wide-gap oxide of Ti, V, Nb, Ta, Mo or W, the gap in r²SCAN is typically 0 to 15% below the measured edge of absorption, by our tests."], "structure": {"cell": {"a": 5.313, "c": 9.839}, "sites": [["Ca", "2b", 0, 0, 0], ["Hf", "2c", "1/3", "2/3", 0.25], ["W", "2d", "2/3", "1/3", 0.25], ["O", "12i", 0.0215, 0.3786, 0.6412]], "relaxed_in": "r²SCAN", "starting_structure": "a calculated one from the Alexandria database"}, "values": {"mean_charges_e": {"Ca": 1.68, "Hf": 2.7, "W": 3.15, "O": -1.25}, "mean_basin_volumes_Å3": {"Ca": 12.4, "Hf": 10.0, "W": 8.6, "O": 14.9}}, "ground_state": {"method": "r²SCAN", "program": "our DFT code", "energy_above_hull_meV_per_atom": 106, "magnetic_order": "none"}, "run_times": {"this_property": ["Our DFT code, r²SCAN single point with Bader charges (18 atoms, 196 k-points): 29 s on 4 vCPUs (AMD EPYC)."]}}